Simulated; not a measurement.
{"formula": "SmP3O9", "space_group": "C222_1", "property": "Bader charges", "method": {"name": "r²SCAN, with Bader's analysis of the density", "program": "our DFT code", "known_error": "In our tests on ten compounds of lanthanides with 4f in the core, our DFT code's charge on the lanthanide was 0.03 to 0.08 e higher than VASP's, and no other element's differed by more."}, "notes": ["Sites are numbered by element in the order of the structure's list, and are given only where an element's atoms differ by 0.05 e or more.", "A Bader charge is not an oxidation state: in a salt it's usually smaller, and in an alloy it also counts how the atoms share the space.", "Our own script averages the atoms' charges, and gives any maximum of the density on a bond between two like atoms of a non-metal or metalloid to those atoms.", "The remaining notes are on the crystal's structure and ground state.", "Sm is calculated as trivalent, with its 4f electrons held in the core, so their moment and levels are left out. Its PAW file is pslibrary's, regenerated with an added f projector that was set by agreement with VASP.", "Sm's empty 4f level may really lie below the conduction band, and narrow the gap.", "The gap in r²SCAN is usually too narrow, unless a real 4f level lies inside it."], "caution": "The crystal's structure or ground state is in some doubt; see the notes after the results.", "structure": {"cell": {"a": 8.483, "b": 11.118, "c": 7.249}, "sites": [["Sm", "4a", 0.1226, 0, 0], ["P", "4a", 0.7491, 0, 0], ["P", "8c", 0.0117, 0.3246, 0.545], ["O", "4b", 0, 0.6243, 0.25], ["O", "8c", 0.0183, 0.1937, 0.9618], ["O", "8c", 0.1379, 0.3906, 0.0462], ["O", "8c", 0.152, 0.0205, 0.3306], ["O", "8c", 0.158, 0.3733, 0.462]], "relaxed_in": "r²SCAN", "starting_structure": "a calculated one from the Materials Project"}, "values": {"mean_charges_e": {"Sm": 2.4, "P": 3.9, "O": -1.57}, "charges_of_unlike_sites_e": {"O1": -1.62, "O2": -1.54, "O3": -1.61, "O4": -1.54, "O5": -1.54}, "mean_basin_volumes_Å3": {"Sm": 15.0, "P": 2.8, "O": 16.1}}, "ground_state": {"method": "r²SCAN", "program": "our DFT code", "energy_above_hull_meV_per_atom": 0, "magnetic_order_without_4f_moments": "none"}, "notes_on_the_results": {"notes": ["The remaining notes are on the crystal's structure and ground state.", "Learned potentials relaxed some other structures of this formula and put them higher, and DFT didn't calculate them, so one may still be lower."]}, "run_times": {"this_property": ["Our DFT code, r²SCAN single point with Bader charges (26 atoms, 128 k-points): 24 s on 16 vCPUs (Intel Xeon)."]}}